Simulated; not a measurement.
{"formula": "SrPdP2", "space_group": "Cmcm", "property": "optical response and colour of a metal", "method": {"name": "r²SCAN", "program": "dft", "known_error": "In our tests on 21 metals, its reflectance near 633 nm missed the measured one by 4 percentage points in the median, but by 19 to 28 in copper, TiN and AuAl₂, and in an earlier test by 38 in VN."}, "notes": ["The spectrum is that of independent particles, without local fields or spin–orbit coupling. The free electrons' damping isn't calculated, but taken as 0.1 eV. The transitions between bands are smeared by 0.1 eV, and their lifetimes, which would smooth peaks and dips, are left out.", "The lowest plasmon is taken as the first energy at which ε₁ rises through zero with an ε₂ under 2, or under 5 if that zero is sharp. The strongest peak of energy loss can lie far higher. Over 8 eV ε₁ often grazes zero, so the plasmon can be many eV wide, and another zero could have counted. Its energy hasn't been tested against measurement."], "structure": {"cell": {"a": 4.434, "b": 16.308, "c": 4.351}, "sites": [["Sr", "4c", 0, 0.105, 0.25], ["Pd", "4c", 0, 0.3161, 0.25], ["P", "4c", 0, 0.4674, 0.25], ["P", "4c", 0, 0.7501, 0.25]], "relaxed_in": "r²SCAN", "starting_structure": "a calculated one from the Alexandria database"}, "values": {"unscreened_plasma_energy_of_free_electrons_eV": 4.56, "least_unscreened_plasma_energy_over_polarisations_eV": 2.53, "polarisation_of_plasmon_and_onset": "along c", "lowest_plasmon_eV": 15.17, "interband_onset_eV": null, "reflectance_percent": {"450 nm": 32, "550 nm": 49, "633 nm": 56, "650 nm": 57}, "permittivity_at_633_nm": {"ε1": -4.0, "ε2": 7.3}, "dip_in_reflectance": {"wavelength_nm": 400, "reflectance_percent": 29}, "interband_ε2": {"0.5 eV": 68, "0.75 eV": 44, "1 eV": 22, "1.25 eV": 15, "1.5 eV": 11, "2 eV": 6.9, "3 eV": 6.1, "5 eV": 7.2}, "plasmonic_quality_−ε1/ε2_at_633_nm": 0.55, "colour_CIELAB": {"L*": 75, "a*": 0, "b*": 18, "C*": 18}, "sunlight_absorbed_by_an_opaque_piece_percent": 43, "daylight_through_a_10_nm_film_percent": 47, "width_of_hyperbolic_range_eV": 0.0, "absorption_of_a_small_sphere_in_water_um2_per_um3": {"400 to 700 nm": 27, "700 to 1350 nm": 6.7}, "mean_interband_ε2_from_800_to_2500_nm": 29}, "ground_state": {"method": "r²SCAN", "program": "dft", "energy_above_hull_meV_per_atom": 69, "magnetic_order": "none"}, "notes_on_the_results": {"notes": ["A reflectance is a flat surface's at normal incidence, and the colour is that of its mirror reflection in daylight. They and ε are means over polarisations. The film is free-standing, and the sunlight is AM1.5G. The sphere is far smaller than the wavelength, and a value for a range is a mean over photon energy. The dip is the lowest clear local minimum from 390 to 750 nm, and its place is only rough.", "The crystal is so anisotropic that the film is calculated from the whole tensor of ε, and not from its mean. The film's value is the daylight that passes through flat grains which are much wider than the wavelength, averaged over all their orientations, for unpolarised light that falls face on. A single crystal 10 nm thick would pass 43 to 54%, depending on its orientation. A film whose grains are far smaller than its thickness would pass 47%, by Bruggeman's effective medium. We haven't tested either model of the grains against a measured film, and grains of a size between them can give a value outside both.", "The free electrons' plasma energy is 4.56 eV (4.5 along a, 2.5 along b and 6.0 along c). The plasmon is given for light polarised along c, where the crystal conducts best. That polarisation's ε₁ first rises through zero at 3.14 eV, but with an ε₂ of 6.3 that is too damped to count as a plasmon. The lowest zero that is sharp, or has little loss, is the plasmon at 15.17 eV.", "Up to 8 eV, the mean ε₂ of the transitions between bands has a local peak of 8.0 at 4.5 eV. For light polarised along c, the ε₂ of the transitions between bands is already over 1 at 0.3 eV, the lowest energy that is looked at, so no onset is given. A clear window, in which it stays under 1 just above the plasmon, is looked for only where the plasmon lies under 5 eV.", "At 633 nm, by axis, ε is −4.5 + 5.2i along a, 6.7 + 8.1i along b and −14 + 8.6i along c. Depending on the polarisation, it reflects 57% along a, 32% along b and 78% along c, a contrast of 45 points by the unrounded values.", "Between 0.5 and 5 eV, a small sphere of it in water absorbs with its most prominent peak at 2.62 eV, where its cross-section for each volume is 38 μm² per μm³ and ε is −3.7 + 4.6i for the polarisation that absorbs most. By 5 eV that cross-section has risen further, to 53. The sphere's plasmon needs ε₁ near −3.5 and a small ε₂.", "From 0.94 eV to 3.14 eV, ε₁ is negative for one polarisation and positive for another, and that is the widest of several such stretches. But to count as hyperbolic it has to be larger in size than ε₂ in both, and no such range is 0.05 eV wide. Within that stretch it comes nearest at 2.00 eV, where ε is −4.1 + 5.1i along a, 7.0 + 8.3i along b and −13 + 8.2i along c."]}, "run_times": {"this_property": ["r²SCAN single point with independent-particle optics (8 atoms, 384 k-points, 192-point k-mesh for the optics, 105 bands, k·p interpolation between the k-points): 63 s on 4 vCPUs (AMD EPYC)."]}}